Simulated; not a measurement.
{"formula": "BaCuBi", "space_group": "P6_3/mmc", "property": "Bader charges", "method": {"name": "r²SCAN+rVV10, with Bader's analysis of the density", "program": "our DFT code", "known_error": "In our tests on over 100 crystals, our DFT code's and VASP's mean charges of an element differed by 0.01 e in the median, and by about 0.3 e at most, in perchlorates, where our DFT code's match a calculation with all the electrons."}, "notes": ["A Bader charge is not an oxidation state: in a salt it's usually smaller, and in an alloy it also counts how the atoms share the space.", "Our own script averages the atoms' charges, and gives any maximum of the density on a bond between two like atoms of a non-metal or metalloid to those atoms.", "Electrons between the atoms, as in an electride, count as an atom's unless the density has a maximum there.", "The values leave out spin–orbit coupling."], "caution": "The crystal's structure or ground state is in some doubt; see the notes after the results.", "values": {"mean_charges_e": {"Ba": 1.29, "Cu": -0.25, "Bi": -1.04}, "mean_basin_volumes_Å3": {"Ba": 28.6, "Cu": 21.8, "Bi": 40.4}}, "structure": {"cell": {"a": 4.691, "c": 9.525}, "sites": [["Ba", "2a", 0, 0, 0], ["Cu", "2c", "1/3", "2/3", 0.25], ["Bi", "2d", "1/3", "2/3", 0.75]], "relaxed_in": "r²SCAN+rVV10", "starting_structure": "a measured one from the Crystallography Open Database"}, "ground_state": {"method": "r²SCAN+rVV10", "program": "our DFT code", "energy_above_hull_meV_per_atom": 62, "magnetic_order": "none"}, "notes_on_the_results": {"notes": ["The remaining notes are on the crystal's structure and ground state.", "The ground state's bands, in r²SCAN+rVV10, touch or overlap only slightly, and that functional can close a real gap.", "Spin–orbit coupling takes the ground state's density of states at the Fermi level from 0.04 to 0.08 per eV per atom."]}, "run_times": {"this_property": ["Our DFT code, r²SCAN+rVV10 single point with Bader charges (6 atoms, 726 k-points): 25 s on 4 vCPUs (AMD EPYC)."]}}